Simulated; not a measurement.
{"formula": "La3PrZr4O14", "space_group": "R-3m", "property": "Bader charges", "method": {"name": "r²SCAN, with Bader's analysis of the density", "program": "our DFT code", "known_error": "In our tests on ten compounds of lanthanides with 4f in the core, our DFT code's charge on the lanthanide was 0.03 to 0.08 e higher than VASP's, and no other element's differed by more."}, "notes": ["A Bader charge is not an oxidation state: in a salt it's usually smaller, and in an alloy it also counts how the atoms share the space.", "Our own script averages the atoms' charges, and gives any maximum of the density on a bond between two like atoms of a non-metal or metalloid to those atoms.", "The remaining notes are on the crystal's structure and ground state.", "Pr is calculated as trivalent, with its 4f electrons held in the core, so their moment and levels are left out. Its PAW file is pslibrary's, regenerated with an added f projector that was set by agreement with VASP.", "Pr's filled 4f level can really lie above the anions' bands, and narrow the gap greatly.", "The gap in r²SCAN is usually too narrow, unless a real 4f level lies inside it."], "values": {"mean_charges_e": {"La": 2.17, "Pr": 2.25, "Zr": 2.68, "O": -1.39}, "mean_basin_volumes_Å3": {"La": 18.2, "Pr": 17.2, "Zr": 10.2, "O": 14.5}}, "structure": {"cell": {"a": 7.633, "c": 18.729}, "sites": [["La", "9d", 0.5, 0, 0.5], ["Pr", "3a", 0, 0, 0], ["Zr", "3b", 0, 0, 0.5], ["Zr", "9e", 0.5, 0, 0], ["O", "6c", 0, 0, 0.1248], ["O", "18h", 0.1378, 0.8622, 0.4438], ["O", "18h", 0.1385, 0.8615, 0.6937]], "relaxed_in": "r²SCAN", "starting_structure": "a guess, made by putting other elements into another crystal's structure, and relaxing or resizing it with learned potentials"}, "ground_state": {"method": "r²SCAN", "program": "our DFT code", "energy_above_hull_meV_per_atom": 0, "magnetic_order_without_4f_moments": "none"}, "run_times": {"this_property": ["Our DFT code, r²SCAN single point with Bader charges (22 atoms, 5×5×5 k-mesh): 14 s on 4 vCPUs (AMD EPYC)."]}}